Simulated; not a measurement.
{"formula": "HgZn3Te4", "space_group": "Pmn2_1", "property": "band gap under pressure", "method": {"name": "r²SCAN+rVV10, from cells of slightly less and more volume with the shape and atoms relaxed, at 0 K", "program": "dft", "known_error": "In our tests of r²SCAN on nine mostly stiff crystals without moments, the gap's dE/d ln V was on average 1.0 eV from the measured one and its dE/dP 7 meV per GPa, though a soft crystal's error per GPa can be many times that."}, "notes": ["The slopes leave out spin–orbit coupling, which can change them.", "The remaining notes are on the crystal's structure and ground state.", "Without spin–orbit coupling, a narrow gap in r²SCAN+rVV10 of a compound of Sb, Te, Hg or Tl can be too wide as well as too narrow.", "With spin–orbit coupling a gap in r²SCAN+rVV10 is usually too narrow, so it needn't be nearer the real one than the gap without."], "structure": {"cell": {"a": 8.719, "b": 7.549, "c": 7.193}, "sites": [["Hg", "2a", 0, 0.1658, 0], ["Zn", "2a", 0, 0.8273, 0.4953], ["Zn", "4b", 0.2496, 0.335, 0.4935], ["Te", "2a", 0, 0.1617, 0.3906], ["Te", "2a", 0, 0.8155, 0.8617], ["Te", "4b", 0.2388, 0.6594, 0.3604]], "relaxed_in": "r²SCAN+rVV10", "starting_structure": "a calculated one from the Alexandria database"}, "values": {"gap_slope_with_pressure_meV_per_GPa": 80.6, "gap_slope_with_log_volume_eV": -4.01, "least_direct_gap_slope_with_log_volume_eV": -4.01, "hydrostatic_bulk_modulus_GPa": 49.7}, "ground_state": {"method": "r²SCAN+rVV10", "program": "dft", "energy_above_hull_meV_per_atom": 9, "band_gap_eV": 1.18, "band_gap_with_spin_orbit_eV": 0.93, "magnetic_order": "none"}, "notes_on_the_results": {"notes": ["With 2% less and more volume (steps of 0.02 in ln V), and the shape and atoms relaxed, the pressure changes by +1.04 and −0.95 GPa, which is a bulk modulus of 49.7 GPa. Each 1% of volume changes a by 0.35%, b by 0.34% and c by 0.30%.", "The r²SCAN+rVV10 gap changes by +80 meV when squeezed and by −80 meV when stretched, so dE/d ln V is −4.01 eV and dE/dP is 80.6 meV per GPa.", "The gap stays direct, so the least direct gap has nearly the same slope."]}, "run_times": {"this_property": ["r²SCAN+rVV10 relaxation in a fixed cell, 6 runs (16 atoms, 96 k-points): from 22 s (1 step) to 54 s (4 steps) on 16 vCPUs (AMD EPYC), summing to 4.3 min.", "r²SCAN+rVV10 single point with band energies, 3 runs (16 atoms, 24 k-points, bands at 30 k-points): 13 to 16 s each on 16 vCPUs (AMD EPYC), summing to 43 s.", "Together these used 80 vCPU-minutes."]}}